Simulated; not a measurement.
{"conductor": "RuAl (CsCl type)", "boundary": "Σ17 (410)[001] symmetric tilt boundary", "disorientation_deg": 28.1, "series": ["The resistance of grain boundaries in RuAl (CsCl type): symmetric tilt about [001]", "The resistance of the Σ17 (410)[001] symmetric tilt boundary in cubic conductors"], "method": "Landauer transmission at zero bias between two semi-infinite perfect crystals, from plane-wave PAW DFT in our DFT code, in r²SCAN, PBEsol and LDA, all on one structure. The junction's potential comes from a slab of 262 atoms, with about 15 Å or more of each crystal, k-points that span 38 Å or more, a Gaussian smearing of 0.1 eV and no search for lower electronic states. The program then solved that slab again with Fermi–Dirac occupations at 300 K, on k-points that it chose for an error of 1% in the resistance (100 inequivalent ones in r²SCAN, where the table of runs counts the first run's). Each crystal's potential comes from a bulk run of its own. The plane waves fade out smoothly around 450 eV in r²SCAN, 360 eV in PBEsol and 450 eV in LDA. The conductance per area, G, is averaged over the electrons' energies at 300 K, with the atoms at rest, and is summed over 138 inequivalent k-points in r²SCAN, which the program refined. With G₁ and G₂ the perfect crystals' ballistic conductances, the specific resistance is 1/G − (1/G₁ + 1/G₂)/2, a formula that takes the arriving electrons' directions to be randomised. G is both spins' sum, as if they mixed freely in the crystals. 1 fΩ m² is 10⁻¹⁵ Ω m².", "structure_found_by": "The clean boundary is flat, ordered and at 0 K. 3,355 trials on interatomic potentials, ranked by the learned potential PET-MAD, proposed its forms, at the crystal's own composition. r²SCAN relaxed the best in a periodic bicrystal, whose boundaries are about 12 Å apart, and this is the lowest that ended soundly, or the simplest that ties with it. It was then set between two perfect crystals at r²SCAN's lattice, which were held at the offset of that bicrystal's grains, and r²SCAN relaxed the 18 Å between them again, in a slab with about 7 Å or more of each.", "tests": "On 15 ordered grain boundaries in 11 conductors, 25 Å of each crystal in the slab changed the resistance by at most 0.5%. Relaxing a region about 10 Å thicker around each of those boundaries changed its resistance by at most 2%. As a second code, SIESTA with TBtrans repeated 200 of our smaller ordered boundaries in PBEsol, on the same structures and by the same formula. Of those, 95 had a guest, and 183 were drawn at random. It gave no result on 2 more. Our DFT code's whole resistance differed from SIESTA's by a median 1.3%, and by at most 20%.", "lab_check": "We found no usable measurement of the resistance of a boundary or fault in such a compound. On elemental metals' clean boundaries this method missed its lab check, as in earlier studies, since real polycrystals resisted up to several times as much.", "doubts": ["Some of these results are doubtful; see the notes after them."], "results": {"r²SCAN": {"specific_resistance_fOhm_m2": 1.05, "conductance_per_fOhm_m2": 0.549, "perfect_crystal's_ballistic_conductance_per_fOhm_m2": 1.29, "percent_of_channels_reflected": 57.5, "specific_resistance_by_spin_fOhm_m2": {"up": 2.06, "down": 2.12}, "program's_estimate_of_the_k_sum's_error_in_the_conductance_percent": 0.9}, "PBEsol": {"specific_resistance_fOhm_m2": 1.01, "conductance_per_fOhm_m2": 0.5625, "perfect_crystal's_ballistic_conductance_per_fOhm_m2": 1.3, "percent_of_channels_reflected": 56.7, "specific_resistance_by_spin_fOhm_m2": {"up": 2.0, "down": 2.03}, "program's_estimate_of_the_k_sum's_error_in_the_conductance_percent": 0.7}, "LDA": {"specific_resistance_fOhm_m2": 1.0, "conductance_per_fOhm_m2": 0.564, "perfect_crystal's_ballistic_conductance_per_fOhm_m2": 1.3, "percent_of_channels_reflected": 56.6, "specific_resistance_by_spin_fOhm_m2": {"up": 1.99, "down": 2.02}, "program's_estimate_of_the_k_sum's_error_in_the_conductance_percent": 0.8}}, "range_across_methods_as_percent_of_their_mean": 4.3, "resistivity_that_one_such_boundary_across_a_line_every_10_nm_would_add_uOhm_cm": {"r²SCAN": 10.5, "PBEsol": 10.1, "LDA": 10.0}, "copper_calculated_likewise": {"boundary": "Σ5 (210)[001] symmetric tilt boundary", "specific_resistance_fOhm_m2": {"r²SCAN": 0.142, "PBEsol": 0.14, "LAK": 0.146}, "this_boundary's_over_that": {"r²SCAN": 7.4, "PBEsol": 7.2}}, "the_boundary": {"about": "In r²SCAN, for the clean boundary in the periodic bicrystal. A bond joins unlike atoms within 3.23 Å. An atom is disturbed if its neighbours lie, as a root mean square, over a tenth of the shortest bond from their places in either grain.", "lattice_constants_A": [2.983, 2.983, 2.983], "energy_J_m2": 1.446, "excess_volume_A3_per_A2": 0.29, "repeat's_area_A2": 73.4, "the_boundary's_plane_is": "no mirror or glide plane", "disturbed_atoms_per_nm2": 38.2, "net_bonds_missing_per_nm2": 16.4, "shortest_distances_A": {"bicrystal": {"Al–Al": 2.63, "Al–Ru": 2.47, "Ru–Ru": 2.66}, "bulk": {"Al–Al": 2.98, "Al–Ru": 2.58, "Ru–Ru": 2.98}}}, "its_electrons": {"method": "r²SCAN", "percent_reflected_at_0.15_eV_below_the_Fermi_level_at_it_and_0.15_eV_above": [56, 57, 58], "least_and_most_Bader_charge_e": {"between_the_crystals": {"Al": [1.81, 2.13], "Ru": [-2.46, 0.0]}, "in_the_lower_crystal": {"Al": 2.12, "Ru": -2.12}}, "least_and_most_moment_muB": {"Al": [0.0, 0.0], "Ru": [-0.03, 1.37]}}, "structure": {"repeat_in_the_plane_A": [[5.9661, 0.0, 0.0], [0.0, 12.2994, 0.0]], "lower_crystal": {"fills_the_heights_below_A": 3.285, "vectors_A": [[2.983, 0.0, 0.0], [0.0, 12.2994, 0.0], [0.0, -2.894, 0.7235]], "atoms_A": [["Ru", 4.475, 10.684, 5.998], ["Al", 5.966, 9.599, 7.807]]}, "atoms_between_A": [["Al", 0.0, 2.368, 3.46], ["Al", 2.983, 2.369, 3.461], ["Ru", 4.475, 7.058, 3.827], ["Ru", 1.491, 7.058, 3.827], ["Al", 0.0, 11.779, 4.184], ["Al", 2.983, 11.776, 4.189], ["Ru", 4.475, 4.173, 4.558], ["Ru", 1.491, 4.173, 4.558], ["Al", 0.0, 8.866, 4.905], ["Al", 2.983, 8.866, 4.909], ["Ru", 4.475, 1.296, 5.269], ["Ru", 1.491, 1.296, 5.269], ["Al", 0.0, 5.968, 5.654], ["Al", 2.983, 5.974, 5.651], ["Ru", 4.479, 10.681, 5.987], ["Ru", 1.487, 10.681, 5.987], ["Al", 2.983, 3.085, 6.376], ["Al", 0.0, 3.09, 6.377], ["Ru", 4.478, 7.789, 6.719], ["Ru", 1.488, 7.789, 6.719], ["Al", 2.983, 0.226, 7.043], ["Al", 0.0, 0.226, 7.043], ["Ru", 4.47, 4.879, 7.48], ["Ru", 1.496, 4.879, 7.48], ["Al", 2.983, 9.57, 7.786], ["Al", 0.0, 9.552, 7.814], ["Ru", 4.478, 2.007, 8.201], ["Ru", 1.488, 2.007, 8.201], ["Al", 2.983, 6.713, 8.49], ["Al", 0.0, 6.707, 8.503], ["Ru", 4.476, 11.407, 8.798], ["Ru", 1.49, 11.407, 8.798], ["Al", 2.983, 3.743, 9.306], ["Al", 0.0, 3.777, 9.306], ["Ru", 4.471, 8.455, 9.719], ["Ru", 1.495, 8.455, 9.719], ["Al", 0.0, 0.89, 9.947], ["Al", 2.983, 0.892, 9.947], ["Ru", 4.465, 5.704, 10.324], ["Ru", 1.501, 5.704, 10.324], ["Al", 2.983, 10.338, 10.471], ["Al", 0.0, 10.325, 10.486], ["Ru", 4.479, 2.573, 11.266], ["Ru", 1.487, 2.573, 11.266], ["Ru", 1.49, 12.036, 11.706], ["Ru", 4.476, 12.036, 11.706], ["Ru", 0.0, 7.506, 11.704], ["Al", 2.983, 7.483, 11.716], ["Al", 0.0, 4.483, 11.849], ["Al", 2.983, 4.457, 11.851], ["Al", 0.0, 10.597, 13.096], ["Al", 2.983, 10.603, 13.103], ["Al", 2.983, 1.279, 13.241], ["Al", 0.0, 1.273, 13.241], ["Ru", 1.504, 5.905, 13.245], ["Ru", 4.462, 5.905, 13.245], ["Ru", 1.491, 8.7, 13.702], ["Ru", 4.475, 8.7, 13.702], ["Al", 0.0, 4.174, 14.455], ["Al", 2.983, 4.142, 14.465], ["Ru", 1.491, 11.805, 14.646], ["Ru", 4.475, 11.805, 14.646], ["Al", 0.0, 7.03, 15.014], ["Al", 2.983, 7.033, 15.027], ["Ru", 1.484, 2.281, 15.2], ["Ru", 4.482, 2.281, 15.2], ["Al", 0.0, 9.892, 15.652], ["Al", 2.983, 9.909, 15.675], ["Ru", 1.494, 5.242, 16.14], ["Ru", 4.472, 5.242, 16.14], ["Al", 0.0, 0.546, 16.45], ["Al", 2.983, 0.55, 16.448], ["Ru", 1.488, 8.14, 16.769], ["Ru", 4.478, 8.14, 16.769], ["Al", 0.0, 3.38, 17.113], ["Al", 2.983, 3.374, 17.114], ["Ru", 1.488, 11.012, 17.487], ["Ru", 4.478, 11.012, 17.487], ["Al", 2.983, 6.351, 17.905], ["Al", 0.0, 6.347, 17.906], ["Ru", 1.491, 1.621, 18.23], ["Ru", 4.475, 1.621, 18.23], ["Al", 0.0, 9.214, 18.587], ["Al", 2.983, 9.214, 18.583], ["Ru", 1.491, 4.5, 18.946], ["Ru", 4.475, 4.5, 18.946], ["Al", 0.0, 12.104, 19.303], ["Al", 2.983, 12.103, 19.299], ["Ru", 1.492, 7.413, 19.684], ["Ru", 4.474, 7.413, 19.684], ["Al", 0.0, 2.695, 20.042], ["Al", 2.983, 2.695, 20.041], ["Ru", 1.492, 10.301, 20.396], ["Ru", 4.474, 10.301, 20.396], ["Al", 0.0, 5.596, 20.759], ["Al", 2.983, 5.596, 20.76], ["Ru", 1.492, 0.887, 21.122], ["Ru", 4.474, 0.887, 21.122]], "upper_crystal": {"fills_the_heights_above_A": 21.303, "vectors_A": [[-2.983, 0.0, 0.0], [0.0, -12.2994, 0.0], [0.0, 2.894, 0.7235]], "atoms_A": [["Ru", 1.492, 1.615, 18.228], ["Al", 0.0, 2.701, 20.037]]}}, "notes_on_the_results": {"doubts": ["Few or none of the search's random starts led straight to this form, so a lower one may well exist.", "In LDA: the program warned of lost moment.", "In LDA: the program warned of changed spin."]}, "run_times": ["r²SCAN relaxation between two leads, in our DFT code (174 atoms): 33 s on one H200.", "r²SCAN transmission in our DFT code (262 atoms): 6,408 s on one H200.", "PBEsol transmission in our DFT code (262 atoms): 2,655 s on one H200.", "LDA transmission in our DFT code (262 atoms): 6,674 s on one H200."]}